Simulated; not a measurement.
{"formula": "Co2HTeO6", "space_group": "P1", "property": "magnetic ground state among collinear orders", "method": {"name": "r²SCAN+U (U = 2.3 eV on Co)", "program": "dft", "known_error": "On oxides and halides with a U in our tests, it told rightly whether a magnet has a net moment or is an antiferromagnet in 158 of 184, missed measured ordered moments by 0.3 μB on average, and gave an order to 10 of 11 that really have none. Its competing phases and elements may have used any of our builds. Put on one zero, their energies agreed within 0.13 meV per atom in nine of ten, but about one magnetic run in fifty ended in another state."}, "notes": ["The moments are spins alone, and a site's is that within a sphere whose radius is about 0.4 of its atom's shortest bond.", "A label such as Co2 counts that element's sites, in the structure's order.", "The values with spin–orbit coupling rest on a further run, with no atom moved and the spins started along c. All the others leave it out.", "In our tests on oxides, the gap in r²SCAN with a U missed measured ones by 0.5 eV on average, and was about as often too wide as too narrow."], "caution": "Some of these results are doubtful; see the notes after them.", "structure": {"cell": {"a": 5.018, "b": 5.039, "c": 5.181, "alpha": 69.74, "beta": 81.35, "gamma": 60.42}, "sites": [["Co", "1a", 0, 0, 0], ["Co", "1a", 0.3268, 0.4796, 0.621], ["H", "1a", 0.1717, 0.2364, 0.2507], ["Te", "1a", 0.6626, 0.6829, 0.9961], ["O", "1a", 0.3223, 0.0598, 0.7762], ["O", "1a", 0.3384, 0.6189, 0.2177], ["O", "1a", 0.6922, 0.4149, 0.7916], ["O", "1a", 0.7087, 0.8907, 0.2137], ["O", "1a", 0.9794, 0.2426, 0.2256], ["O", "1a", 0.9723, 0.7784, 0.7827]], "relaxed_in": "r²SCAN+U (U = 2.3 eV on Co)", "starting_structure": "a calculated one from the Alexandria database"}, "values": {"magnetic_order": "antiferromagnetic", "kind_of_order_is_decided_in_this_method": true, "net_moment_μB_per_formula_unit": 0.0, "site_moments_μB": {"Co2": [2.52, -2.52], "O2": [0.04, -0.04], "O6": [0.03, -0.03]}, "with_spin_orbit": {"sizes_of_spin_moments_μB": {"Co": {"from": 0.02, "to": 2.52}}}, "without_it_on_the_same_k_points": {"sizes_of_spin_moments_μB": {"Co": {"from": 0.01, "to": 2.52}}}, "list_of_orders": [{"order": "the ground state's order (spins opposed in all of the Co2–Co2 pairs at 5.02 Å, all at 5.04 Å, none at 5.06 Å and none at 5.18 Å)", "energy_meV_per_magnetic_atom": -1.2}, {"order": "spins opposed in half of the Co2–Co2 pairs at 5.02 Å, half at 5.04 Å, none at 5.06 Å and half at 5.18 Å", "energy_meV_per_magnetic_atom": -1.0}, {"order": "spins opposed in none of the Co2–Co2 pairs at 5.02 Å, none at 5.04 Å, none at 5.06 Å and all at 5.18 Å", "energy_meV_per_magnetic_atom": -0.4}, {"order": "parallel spins", "energy_meV_per_magnetic_atom": 0}]}, "ground_state": {"method": "r²SCAN+U", "program": "dft", "energy_above_hull_meV_per_atom": 49}, "notes_on_the_results": {"notes": ["By their coarse meshes of k-points, the list's energies can be several meV off.", "Spins are opposed in all of the Co2–Co2 pairs at 5.02 Å and in all at 5.04 Å. The spins form alternating (110) layers, 4.2 Å apart.", "This is the lowest state found from 15 collinear starts. The list's distances and energies, per magnetic atom, are from rougher runs with fewer k-points, on the structure relaxed from parallel spins. With the full k-points, and relaxed only where that promised a gain, this state lies 1.2 meV per magnetic atom below parallel spins. Relaxing this order promised next to no gain, so its structure is the one to which the parallel start relaxed. The list leaves out further states, from +0.8 up. The atoms that count as magnetic here are half of the Co.", "The electrons with a U may settle in several states, and this is the lowest that a search found in this cell. A run that starts from free atoms' orbitals, with high parallel spins, ends instead in another insulating state. That lies 103 meV per atom above the lowest state that a search of the orbitals finds, with both on a starting guess that a learned potential had relaxed and DFT hadn't."]}}